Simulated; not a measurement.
{"material": "amorphous SiO₂/largely crystalline HfO₂ with an oxide layer of 75% Lu and 25% Sc", "family": "dipole layers between amorphous silica and largely crystalline hafnia", "design": {"dopant": "Sc", "codopant": "Lu", "share": 75}, "added_cations_1e14_per_cm2": {"Lu": 5.44, "Sc": 1.81}, "method": "Learned potentials made this structure. NEP89 quenched the two films, and PET-MAD relaxed them, and then, with every mass set to 25 u, melted the middle of the stack at 5000 K, held it at 3200 K for 4.5 ps, cooled it to 1400 K in 9 ps and then to 100 K, and relaxed it. r²SCAN at 500 eV (PAW, Γ point, dipole correction) then relaxed it for up to 12 steps, towards 0.12 eV/Å. Atoms tagged 0 stayed where the potentials put them, and those tagged 2 moved as one body. The undoped stacks' and crystalline oxides' values were calculated beforehand in the DFT code, with the same PAW files. A threshold shift is the vacuum step of a blank, which is the same stack with a layer of HfO₂, less this stack's.", "check_against_measurements": "This method missed its check: for six elements, differences between mean shifts were 0.32 V off, where 0.25 was allowed and predicting no change gives 0.44. That supports a large change's direction, and not its size. The other quantities are unchecked. No measured shift was compared for Lu. Measured with Sc alone, in other stacks: −0.05 V for a whole film of its oxide, with fixed charge taken out (Adachi et al., ECS Transactions 11(4), 157, 2007).", "limits": "There is no silicon channel, gate metal or fixed charge, and the layer was put at the interface by hand. The potentials have no explicit long-range electrostatics. PET-MAD's energies favour large dipoles more than r²SCAN's do, so it probably exaggerates differences between layers. The slab's free faces can set its gap. The melt's height is fixed by an assumed volume for each oxide, which the added thickness mostly repeats.", "note": "This is one small glass. Its step scatters from glass to glass by 0.6 to 1.2 V, depending on the layer, so only the mean of many is a prediction. A state's shares are as the DFT code divides it among the atoms, and another division would give other shares.", "zero_of_the_shifts": "The blank only adds HfO₂ to HfO₂, which should shift nothing, yet its vacuum step lies 0.26 ± 0.05 V from that of the stack with no layer, for an unknown cause. So the zero of these shifts is unsure by about that much, and those from the blank were mostly more negative than the measured ones. This layer's mean shift is negative from the blank and positive from the stack with no layer, so the calculation doesn't show which way it moves a threshold.", "threshold_shift_of_all_cells_V": {"mean": -0.256, "standard_error": 0.078, "cells": 124, "mean_from_the_stack_with_no_layer": 0.012}, "r2SCAN": {"vacuum_step_hafnia_less_silica_eV": -1.247, "slab_gap_eV": 3.973, "highest_filled_state_shares": {"Si": 0.01, "O": 0.81, "Hf": 0.01, "Sc": 0.01, "Lu": 0.16}, "lowest_empty_state_shares": {"Si": 0.02, "O": 0.43, "Hf": 0.13, "Sc": 0.26, "Lu": 0.16}, "threshold_shift_V": -0.171, "largest_force_left_eV_per_angstrom": 0.097, "dopants": {"Lu": {"effective_coordination_number": 4.82, "oxygen_bond_angstrom": 2.174, "share_of_its_oxygens_on_Si": 0.43, "share_of_its_oxygens_on_Hf": 0.52}, "Sc": {"effective_coordination_number": 4.37, "oxygen_bond_angstrom": 2.035, "share_of_its_oxygens_on_Si": 0.56, "share_of_its_oxygens_on_Hf": 0.11}}, "Si_O_Si_bridges": 42, "oxygens_on_one_Si": 12, "O_O_bonds": 0}, "structure_from_the_learned_potentials": {"cell_angstrom": [10.5, 10.5, 29.0], "elements": "Si O O Si Si Si Si O O Si Si O Si O O O O O O Si O O Si O O O O Si O Si O Si O O O O O O Si O O O Si O Si O Si Si O Si O Si Si O O Si O O O O O O O Si O Si O O O O O O O O O Hf Hf Hf O O O Hf O Hf O Hf O Hf Hf Hf O O O Hf O O Hf Hf O O Hf Hf O O O Hf O O Hf O O Hf O O O O O Hf Hf O O Hf O O Hf O O Hf Hf O O O O O O O O O O O Hf O O O Sc Lu O Lu Lu O Lu Sc O O O O O O O Lu O Lu O O", "tags": "00011000001101010111011001100101111101110100111110001101111001001010101012121222221222212211211211212121112211121121212211221222211121121121112211111111111111111111", "positions_angstrom": [[0.76, 0.581, 6.007], [4.452, 4.374, 8.173], [8.65, 3.185, 6.896], [4.594, 3.452, 9.563], [9.803, 4.604, 10.666], [4.683, 7.5, 6.706], [5.706, 1.906, 6.099], [0.191, 9.733, 6.714], [2.17, 0.05, 5.354], [8.631, 1.666, 6.307], [6.128, 7.084, 10.698], [4.495, 7.072, 10.438], [9.533, 9.768, 7.856], [0.862, 4.157, 10.922], [4.379, 6.017, 6.093], [9.726, 6.078, 11.285], [1.183, 1.844, 6.932], [1.194, 1.79, 13.37], [8.529, 3.856, 11.294], [6.283, 1.883, 13.378], [5.341, 3.475, 5.835], [5.523, 10.255, 9.715], [6.94, 4.192, 11.432], [3.704, 10.429, 7.609], [3.813, 7.754, 8.062], [4.191, 9.724, 11.982], [10.439, 8.448, 11.438], [9.352, 4.511, 7.5], [2.787, 3.875, 6.196], [10.433, 7.092, 12.334], [4.206, 8.718, 5.716], [3.372, 0.521, 16.148], [10.362, 9.82, 9.229], [3.419, 4.908, 15.557], [4.81, 2.082, 13.952], [6.398, 0.642, 12.261], [7.197, 1.58, 5.556], [6.472, 8.523, 11.389], [2.116, 4.448, 9.925], [6.542, 5.779, 11.61], [8.646, 0.603, 7.549], [3.541, 4.132, 10.638], [1.56, 3.396, 7.143], [2.054, 3.38, 8.689], [3.179, 7.346, 9.502], [1.463, 6.761, 12.752], [0.816, 9.353, 10.434], [1.239, 2.432, 14.855], [2.182, 8.559, 9.983], [7.62, 7.162, 7.855], [9.89, 1.242, 5.314], [4.726, 0.668, 8.639], [5.629, 9.962, 11.367], [6.095, 3.628, 10.153], [8.622, 8.436, 7.852], [0.598, 0.406, 12.806], [7.027, 6.886, 9.342], [4.105, 1.894, 9.541], [1.166, 3.999, 14.575], [9.582, 4.357, 9.096], [0.354, 4.46, 6.864], [1.161, 0.199, 11.281], [4.675, 0.869, 5.38], [4.265, 4.461, 6.548], [9.538, 0.241, 13.137], [3.661, 10.243, 5.984], [2.212, 6.016, 9.452], [8.454, 5.859, 7.271], [9.568, 7.278, 13.702], [5.608, 1.663, 7.716], [6.623, 3.359, 12.765], [6.298, 7.531, 6.968], [2.058, 4.946, 19.824], [6.353, 1.442, 23.684], [7.408, 8.544, 19.658], [4.915, 1.441, 22.158], [5.876, 1.447, 18.443], [10.171, 4.937, 22.154], [6.028, 10.19, 21.871], [8.798, 4.936, 23.622], [3.502, 6.697, 21.679], [10.165, 1.441, 22.155], [1.786, 3.297, 17.953], [4.913, 8.443, 22.164], [3.5, 10.194, 21.676], [7.501, 10.19, 23.256], [8.76, 3.181, 21.671], [3.168, 6.64, 19.527], [7.503, 6.689, 23.256], [7.504, 3.186, 23.254], [9.755, 2.988, 18.068], [6.075, 4.849, 16.17], [3.542, 8.446, 23.636], [0.525, 4.917, 18.162], [7.374, 4.881, 19.771], [8.753, 6.691, 21.672], [3.27, 10.237, 19.595], [8.62, 10.236, 19.485], [1.101, 8.442, 23.683], [7.168, 6.65, 17.947], [2.251, 6.691, 23.261], [8.48, 3.124, 19.619], [6.036, 3.19, 21.863], [9.928, 1.436, 19.992], [9.905, 8.433, 19.968], [3.192, 3.273, 19.552], [0.787, 3.189, 21.863], [6.359, 4.937, 23.684], [0.707, 1.506, 18.172], [4.605, 1.561, 20.045], [1.751, 6.561, 17.928], [2.252, 3.189, 23.257], [2.664, 1.915, 15.565], [9.89, 4.925, 19.902], [0.78, 6.691, 21.87], [4.587, 8.235, 20.056], [0.778, 10.192, 21.87], [8.458, 6.718, 19.6], [2.248, 10.192, 23.26], [8.794, 8.441, 23.627], [5.611, 8.416, 16.412], [5.83, 8.291, 18.378], [3.544, 1.442, 23.632], [3.509, 3.188, 21.675], [5.983, 4.892, 18.278], [6.028, 6.692, 21.873], [1.107, 4.938, 23.683], [10.165, 8.442, 22.156], [4.92, 4.938, 22.16], [3.678, 9.849, 15.136], [0.126, 8.254, 16.13], [2.153, 8.582, 19.387], [8.75, 10.192, 21.669], [4.626, 4.945, 19.986], [4.629, 3.249, 18.05], [6.354, 8.44, 23.686], [2.091, 1.425, 19.692], [9.732, 6.785, 18.062], [1.101, 1.444, 23.685], [7.369, 1.405, 19.876], [0.56, 8.323, 18.081], [10.154, 10.226, 18.084], [3.547, 4.94, 23.628], [8.794, 1.436, 23.629], [2.409, 5.413, 13.936], [8.709, 3.022, 16.141], [7.194, 3.068, 17.861], [4.789, 6.533, 15.754], [4.611, 3.221, 15.704], [4.573, 6.561, 18.01], [3.079, 8.791, 13.403], [9.772, 9.221, 14.407], [0.096, 1.874, 15.916], [7.315, 0.039, 17.708], [4.883, 1.134, 16.551], [4.898, 10.114, 18.5], [1.206, 9.68, 13.728], [2.414, 0.186, 17.465], [3.817, 6.935, 13.982], [6.574, 10.173, 15.707], [7.26, 1.663, 14.731], [8.969, 6.889, 15.979], [8.072, 8.809, 15.343], [9.648, 4.881, 16.37]]}, "structure_after_r2SCAN": {"cell_angstrom": [10.5, 10.5, 29.0], "elements": "Si O O Si Si Si Si O O Si Si O Si O O O O O O Si O O Si O O O O Si O Si O Si O O O O O O Si O O O Si O Si O Si Si O Si O Si Si O O Si O O O O O O O Si O Si O O O O O O O O O Hf Hf Hf O O O Hf O Hf O Hf O Hf Hf Hf O O O Hf O O Hf Hf O O Hf Hf O O O Hf O O Hf O O Hf O O O O O Hf Hf O O Hf O O Hf O O Hf Hf O O O O O O O O O O O Hf O O O Sc Lu O Lu Lu O Lu Sc O O O O O O O Lu O Lu O O", "tags": "00011000001101010111011001100101111101110100111110001101111001001010101012121222221222212211211211212121112211121121212211221222211121121121112211111111111111111111", "positions_angstrom": [[0.76, 0.581, 6.007], [4.452, 4.374, 8.173], [8.65, 3.185, 6.896], [4.593, 3.444, 9.554], [9.795, 4.554, 10.662], [4.683, 7.5, 6.706], [5.706, 1.906, 6.099], [0.191, 9.733, 6.714], [2.17, 0.05, 5.354], [8.631, 1.666, 6.307], [6.134, 7.013, 10.678], [4.507, 6.97, 10.399], [9.533, 9.768, 7.856], [0.871, 4.165, 10.943], [4.379, 6.017, 6.093], [9.641, 6.036, 11.219], [1.183, 1.844, 6.932], [0.942, 1.785, 13.192], [8.542, 3.769, 11.297], [6.098, 1.813, 13.245], [5.341, 3.475, 5.835], [5.467, 10.186, 9.686], [6.952, 4.126, 11.402], [3.704, 10.429, 7.609], [3.813, 7.754, 8.062], [4.139, 9.552, 11.954], [10.388, 8.396, 11.32], [9.352, 4.511, 7.5], [2.787, 3.875, 6.196], [10.313, 7.077, 12.249], [4.206, 8.718, 5.716], [3.05, 0.371, 15.948], [10.385, 9.834, 9.201], [3.231, 4.744, 15.28], [4.584, 2.066, 13.666], [6.288, 0.567, 12.176], [7.197, 1.58, 5.556], [6.452, 8.455, 11.363], [2.117, 4.437, 9.922], [6.572, 5.715, 11.588], [8.646, 0.603, 7.549], [3.54, 4.12, 10.641], [1.56, 3.396, 7.143], [2.054, 3.38, 8.689], [3.194, 7.302, 9.484], [1.321, 6.744, 12.724], [0.823, 9.302, 10.381], [0.972, 2.392, 14.69], [2.197, 8.501, 9.987], [7.62, 7.162, 7.855], [9.89, 1.242, 5.314], [4.726, 0.668, 8.639], [5.554, 9.856, 11.323], [6.11, 3.6, 10.109], [8.622, 8.436, 7.852], [0.442, 0.343, 12.702], [7.037, 6.843, 9.33], [4.106, 1.886, 9.548], [0.944, 3.96, 14.406], [9.582, 4.357, 9.096], [0.354, 4.46, 6.864], [1.182, 0.106, 11.26], [4.675, 0.869, 5.38], [4.265, 4.461, 6.548], [9.361, 0.163, 12.91], [3.661, 10.243, 5.984], [2.205, 5.991, 9.428], [8.454, 5.859, 7.271], [9.372, 7.279, 13.547], [5.608, 1.663, 7.716], [6.594, 3.28, 12.715], [6.298, 7.531, 6.968], [1.684, 4.761, 19.611], [5.955, 1.248, 23.477], [7.042, 8.365, 19.475], [4.517, 1.247, 21.951], [5.517, 1.252, 18.268], [9.772, 4.742, 21.947], [5.629, 9.996, 21.664], [8.4, 4.741, 23.415], [3.103, 6.502, 21.472], [9.767, 1.246, 21.948], [1.422, 3.124, 17.745], [4.515, 8.248, 21.957], [3.101, 10.0, 21.469], [7.102, 9.995, 23.049], [8.362, 2.986, 21.464], [2.803, 6.452, 19.306], [7.105, 6.494, 23.05], [7.106, 2.991, 23.047], [9.393, 2.822, 17.858], [5.864, 4.637, 15.987], [3.144, 8.252, 23.429], [0.164, 4.747, 17.952], [7.002, 4.679, 19.604], [8.355, 6.496, 21.465], [2.896, 10.066, 19.383], [8.244, 10.054, 19.273], [0.703, 8.247, 23.476], [6.77, 6.452, 17.819], [1.852, 6.496, 23.054], [8.116, 2.929, 19.417], [5.638, 2.995, 21.656], [9.551, 1.261, 19.781], [9.536, 8.244, 19.769], [2.815, 3.088, 19.337], [0.389, 2.994, 21.656], [5.961, 4.742, 23.477], [0.342, 1.337, 17.957], [4.218, 1.368, 19.839], [1.382, 6.382, 17.733], [1.854, 2.994, 23.05], [2.39, 1.79, 15.361], [9.514, 4.754, 19.686], [0.382, 6.496, 21.663], [4.214, 8.034, 19.853], [0.38, 9.997, 21.663], [8.099, 6.531, 19.392], [1.85, 9.998, 23.053], [8.396, 8.246, 23.42], [5.332, 8.225, 16.231], [5.471, 8.103, 18.206], [3.145, 1.247, 23.426], [3.11, 2.993, 21.468], [5.63, 4.701, 18.119], [5.63, 6.497, 21.666], [0.709, 4.744, 23.476], [9.766, 8.247, 21.949], [4.521, 4.744, 21.953], [3.435, 9.688, 14.964], [-0.144, 8.134, 15.946], [1.796, 8.404, 19.191], [8.352, 9.997, 21.462], [4.246, 4.761, 19.784], [4.27, 3.061, 17.852], [5.956, 8.246, 23.48], [1.709, 1.242, 19.482], [9.357, 6.634, 17.831], [0.703, 1.25, 23.478], [6.991, 1.211, 19.699], [0.205, 8.15, 17.911], [9.795, 10.055, 17.88], [3.149, 4.745, 23.422], [8.395, 1.241, 23.422], [2.306, 5.206, 13.626], [8.339, 2.914, 15.953], [6.83, 2.875, 17.7], [4.608, 6.342, 15.533], [4.384, 3.045, 15.507], [4.207, 6.364, 17.784], [2.832, 8.614, 13.228], [9.523, 9.234, 14.305], [-0.202, 1.795, 15.693], [6.955, -0.164, 17.534], [4.567, 0.968, 16.348], [4.524, 9.927, 18.294], [1.0, 9.661, 13.704], [2.07, 0.036, 17.241], [3.711, 6.762, 13.716], [6.211, 9.987, 15.508], [6.957, 1.545, 14.652], [8.738, 6.772, 15.685], [7.8, 8.717, 15.136], [9.321, 4.742, 16.143]]}, "run_times": ["melt and quench of 2 cells with the learned potential PET-MAD, 64 runs (164 atoms): 2,024 to 5,140 s each on 4 vCPUs (AMD EPYC, Intel Xeon).", "r²SCAN relaxation, 128 runs (164 atoms): 130 to 1,020 s each on 16 vCPUs (AMD EPYC, Intel Xeon).", "HSE06 single point, 4 runs (164 atoms): 425 to 596 s each on 16 vCPUs (AMD EPYC)."]}